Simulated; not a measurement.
{"material": "TiGe₂ on InGaAs₂(110)", "family": "semiconductors under one contact", "design": {"semiconductor": "InGaAs2", "face": "(110)", "contact": "TiGe2"}, "name": "TiGe₂ on InGaAs₂(110)", "semiconductor": "InGaAs2", "semiconductor_face": "(110)", "contact": "TiGe2", "contact_structure": "C54", "contact_space_group": "Fddd", "spin": "none, so any magnetic order is left out", "terminating_element": null, "segregated_element": null, "method": "Periodic cells of alternating semiconductor and contact, each with two interfaces and its own orientation of the contact, which takes the strain. The learned potential PET-MAD chose each cell's endings and arrangement. Our DFT code then relaxed all but the semiconductor's middle in r²SCAN (PAW, 480 eV). A barrier joins r²SCAN's Fermi level to the bulk's HSE06 band edges through the electrostatic potential in that middle, with spin–orbit coupling in the valence edge. It and the interface energy are means of the cell's two interfaces. The interface energy is against the bulk semiconductor and the strained contact, whose strain energy is the learned potential's, at the chemical potentials given, which are in the middle of any range that is left free, and against the pure element for any added atoms. That with no reservoir has each cell at the potentials that favour it least, of those that the two crystals allow with the difference between the two mixed elements held as given. A relaxation has settled once its forces are under 0.12 eV/Å and the next step promises under 0.03 eV, or once they are under 0.35 eV/Å and two steps have gained under 0.03 eV.", "check_against_measurements": {"summary": "The calculated electron barriers were compared with 84 published values, for cleanly laid metals and a few silicides on 16 semiconductors, and their difference between two semiconductors under one contact was 0.42 eV off (root mean square), or 0.38 eV without two partly finished cases. Diamond, SiC, GaN and ZnO were then set aside, as their barriers had been 0.6 to 1.2 eV off in separate checks of changing the contact, and on the other eleven it was 0.30 eV off, against 0.58 eV for predicting none, with barriers that were 0.16 eV too low on average, and nearly 0.4 eV on ZnS, ZnTe and CdTe. The difference between two contacts on one III–V crystal was worse than predicting none, and so was that between two nitrides or other such compounds on Si or Ge. On Ge, counting a later comparison, six of the seven contacts that were calculated under 0.35 eV measure 0.49 to 0.60. The ordered alloys, InAs, GaSb, AlSb, AlP, BP, BAs, BeTe, CdSe, the polar faces of CdS, compound contacts on any of these but Si and Ge, hole barriers, interface energies and the effect of changing the face are unchecked.", "properties": {"electron barrier": {"bar": "missed, with an error in a change of 0.42 eV, against a bar of 0.40 and 1.50 for predicting no change, once two partly finished cases are counted", "least_change_taken_as_resolved": "0.45 eV"}}, "failed": {"a barrier's change between two contacts on one III–V crystal": "an error in a change of 0.22 eV, against a bar of 0.40 and 0.17 for predicting no change", "a barrier's change between two nitrides or other such compounds on Si or Ge": "an error in a change of 0.36 eV, against a bar of 0.40 and 0.26 for predicting no change"}}, "notes": ["arsenic's chemical potential is against its layers as r²SCAN relaxed them, which lie much further apart than in grey arsenic", "every interface is clean and at 0 K; the search lets the outer 3 to 4 Å of each crystal mix, which for a reactive metal can take up most or all of the contact, as that may be only 11 Å thick", "the search is short and can miss the lowest arrangement, and the barriers have no image lowering or band bending", "the k-mesh is shifted to leave out the zone's centre, so states at a band's very edge aren't sampled; a negative barrier means that the Fermi level lies in the band, and its size is rough", "VASP supplied the band edges' small steps from the k-mesh to the true extrema, and the spin–orbit shift", "the two mixed elements' chemical potentials differ as the energies of formation of InAs and GaAs do, or as nearly as the contact allows", "InGaAs₂ is an ordered crystal, which stands for the alloy with equal parts"], "caution": "Some of these results are doubtful; see the notes after them.", "electron_barrier_eV": 0.0, "hole_barrier_eV": 0.51, "hse06_band_gap_eV": 0.52, "interface_energy_J_per_m2": 0.84, "interface_energy_with_no_reservoir_J_per_m2": 1.22, "values_are": "means over the cells", "cells_without_a_result": 0, "barrier_standard_error_eV": 0.07, "barrier_standard_error_is": "from the 0.14 eV by which such a contact's cells usually scatter", "chemical_potentials_against_the_elements_eV": {"In": -0.36, "Ga": -0.49, "As": -0.36, "Ti": -0.6, "Ge": -0.3}, "cells": [{"contact_face": "(111)", "contact_strains_percent": [4.7, -3.6], "area_angstrom2": 49.2, "formula": "As24Ga11Ge26In10Ti16", "electron_barrier_eV": -0.03, "hole_barrier_eV": 0.55, "interface_energy_J_per_m2": 0.63, "k_mesh": [4, 4, 1], "largest_force_eV_per_angstrom": 0.112, "relaxation_settled": true, "thickest_mixed_layer_angstrom": 0.0, "contact_atoms": 42, "contact_atoms_over_3.6_angstrom_from_the_semiconductors": 25, "structure_from_the_learned_potential": {"lattice_angstrom": [[0.0, 5.92, 0.0], [-8.308, 0.0, 0.0], [-1.703, -0.071, 37.076]], "species": ["Ge", "Ge", "Ge", "Ge", "Ge", "Ge", "Ti", "Ti", "Ti", "Ti", "Ge", "As", "Ga", "As", "As", "As", "In", "In", "Ga", "Ga", "As", "As", "As", "In", "As", "In", "Ga", "As", "Ga", "As", "As", "In", "As", "In", "Ga", "As", "Ga", "As", "As", "In", "As", "In", "Ga", "As", "Ga", "As", "As", "As", "In", "In", "Ga", "Ga", "As", "As", "As", "As", "Ge", "Ti", "Ti", "Ge", "Ti", "Ti", "Ge", "Ge", "Ge", "Ge", "Ge", "Ge", "Ge", "Ti", "Ti", "Ti", "Ti", "Ge", "Ge", "Ge", "Ge", "Ge", "Ge", "Ge", "Ge", "Ti", "Ti", "Ti", "Ti", "Ge", "Ge"], "cartesian_positions_angstrom": [[-7.075, 3.72, -15.022], [-2.821, 0.807, -14.971], [-4.521, 4.755, -14.683], [-0.321, 1.653, -14.538], [-5.23, 1.749, -13.687], [-1.118, 4.733, -13.503], [-6.921, 5.721, -13.489], [-2.873, 2.842, -13.436], [-7.778, 2.736, -12.421], [-3.797, 5.833, -12.315], [-5.368, 3.839, -12.266], [-1.853, 1.546, -11.457], [-0.077, 5.729, -11.229], [-6.1, 0.972, -11.227], [-4.114, 4.713, -9.58], [-0.088, 4.466, -9.175], [-6.176, 3.057, -9.336], [-2.235, 2.94, -9.272], [-4.153, 5.861, -7.319], [-8.282, 5.971, -7.21], [-6.19, 1.382, -7.306], [-2.096, 1.321, -7.246], [-4.154, 4.557, -5.193], [-6.231, 2.96, -5.193], [-8.308, 4.557, -5.193], [-2.077, 2.96, -5.193], [-4.154, 0.0, -3.116], [-6.231, 1.363, -3.116], [-8.308, 0.0, -3.116], [-2.077, 1.363, -3.116], [-4.154, 4.557, -1.038], [-6.231, 2.96, -1.038], [-8.308, 4.557, -1.038], [-2.077, 2.96, -1.038], [-4.154, 0.0, 1.038], [-6.231, 1.363, 1.038], [-8.308, 0.0, 1.038], [-2.077, 1.363, 1.038], [-4.154, 4.557, 3.116], [-6.231, 2.96, 3.116], [-8.308, 4.557, 3.116], [-2.077, 2.96, 3.116], [-4.154, 0.0, 5.193], [-6.231, 1.363, 5.193], [-8.308, 0.0, 5.193], [-2.077, 1.363, 5.193], [-4.124, 4.467, 7.137], [-0.027, 4.566, 7.283], [-6.268, 2.96, 7.33], [-2.045, 2.885, 7.338], [-4.066, 5.953, 9.026], [-0.152, 5.897, 9.345], [-6.22, 1.247, 9.463], [-2.14, 1.479, 9.57], [-4.456, 4.378, 10.841], [-0.649, 4.417, 11.389], [-5.122, 1.667, 11.734], [-2.683, 2.728, 11.916], [-6.668, 5.488, 12.002], [-0.991, 0.695, 12.856], [-3.473, 5.606, 12.919], [-7.594, 2.655, 12.994], [-5.227, 3.668, 13.338], [-1.825, 3.711, 14.152], [-5.943, 0.688, 14.253], [-3.391, 1.652, 14.548], [-7.618, 4.625, 14.608], [-0.157, 1.618, 15.434], [-4.288, 4.573, 15.607], [-1.89, 5.635, 15.853], [-6.062, 2.663, 15.914], [-6.816, 5.622, 16.849], [-2.661, 2.664, 16.821], [-0.248, 3.674, 17.128], [-4.409, 0.764, 17.17], [-1.095, 0.731, 18.107], [-5.234, 3.696, 18.156], [-6.876, 1.659, 18.489], [-2.694, 4.601, 18.51], [-7.717, 4.58, 19.46], [-3.56, 1.638, 19.522], [-1.156, 2.661, 19.799], [-5.313, 5.646, 19.826], [-6.039, 2.69, 20.72], [-1.923, 5.625, 20.775], [-7.819, 0.768, 21.05], [-3.661, 3.726, 21.134]]}, "structure_relaxed_in_r2scan": {"lattice_angstrom": [[0.0, 5.92, 0.0], [-8.308, 0.0, 0.0], [-1.621, -0.016, 37.036]], "species": ["Ge", "Ge", "Ge", "Ge", "Ge", "Ge", "Ti", "Ti", "Ti", "Ti", "Ge", "As", "Ga", "As", "As", "As", "In", "In", "Ga", "Ga", "As", "As", "As", "In", "As", "In", "Ga", "As", "Ga", "As", "As", "In", "As", "In", "Ga", "As", "Ga", "As", "As", "In", "As", "In", "Ga", "As", "Ga", "As", "As", "As", "In", "In", "Ga", "Ga", "As", "As", "As", "As", "Ge", "Ti", "Ti", "Ge", "Ti", "Ti", "Ge", "Ge", "Ge", "Ge", "Ge", "Ge", "Ge", "Ti", "Ti", "Ti", "Ti", "Ge", "Ge", "Ge", "Ge", "Ge", "Ge", "Ge", "Ge", "Ti", "Ti", "Ti", "Ti", "Ge", "Ge"], "cartesian_positions_angstrom": [[-7.025, 3.718, -15.005], [-2.801, 0.775, -14.954], [-4.491, 4.743, -14.695], [-0.3, 1.68, -14.571], [-5.231, 1.782, -13.75], [-1.056, 4.688, -13.54], [-6.886, 5.724, -13.465], [-2.89, 2.843, -13.459], [-7.778, 2.718, -12.423], [-3.833, 5.84, -12.35], [-5.357, 3.823, -12.253], [-1.884, 1.568, -11.457], [-0.103, 5.782, -11.264], [-6.111, 0.998, -11.217], [-4.108, 4.714, -9.565], [-0.078, 4.471, -9.215], [-6.16, 3.054, -9.324], [-2.227, 2.94, -9.272], [-4.162, 5.855, -7.326], [-8.291, 5.96, -7.235], [-6.203, 1.377, -7.291], [-2.101, 1.326, -7.239], [-4.154, 4.557, -5.193], [-6.231, 2.96, -5.193], [-8.308, 4.557, -5.193], [-2.077, 2.96, -5.193], [-4.154, 0.0, -3.116], [-6.231, 1.363, -3.116], [-8.308, 0.0, -3.116], [-2.077, 1.363, -3.116], [-4.154, 4.557, -1.038], [-6.231, 2.96, -1.038], [-8.308, 4.557, -1.038], [-2.077, 2.96, -1.038], [-4.154, 0.0, 1.038], [-6.231, 1.363, 1.038], [-8.308, 0.0, 1.038], [-2.077, 1.363, 1.038], [-4.154, 4.557, 3.116], [-6.231, 2.96, 3.116], [-8.308, 4.557, 3.116], [-2.077, 2.96, 3.116], [-4.154, 0.0, 5.193], [-6.231, 1.363, 5.193], [-8.308, 0.0, 5.193], [-2.077, 1.363, 5.193], [-4.132, 4.457, 7.12], [-0.045, 4.573, 7.278], [-6.284, 2.968, 7.338], [-2.047, 2.883, 7.343], [-4.095, 5.948, 9.024], [-0.19, 5.891, 9.374], [-6.264, 1.243, 9.425], [-2.164, 1.494, 9.573], [-4.594, 4.412, 10.853], [-0.684, 4.402, 11.417], [-5.156, 1.657, 11.707], [-2.731, 2.741, 11.946], [-6.684, 5.445, 12.06], [-0.998, 0.719, 12.854], [-3.43, 5.553, 12.9], [-7.583, 2.658, 13.011], [-5.19, 3.611, 13.39], [-1.819, 3.654, 14.187], [-5.966, 0.657, 14.269], [-3.441, 1.628, 14.534], [-7.672, 4.632, 14.621], [-0.195, 1.627, 15.428], [-4.292, 4.569, 15.624], [-1.887, 5.618, 15.83], [-6.058, 2.655, 15.879], [-6.807, 5.612, 16.875], [-2.634, 2.644, 16.824], [-0.223, 3.648, 17.145], [-4.386, 0.747, 17.169], [-1.044, 0.714, 18.11], [-5.194, 3.677, 18.15], [-6.862, 1.694, 18.455], [-2.688, 4.629, 18.487], [-7.686, 4.624, 19.426], [-3.525, 1.678, 19.477], [-1.124, 2.698, 19.776], [-5.256, 5.666, 19.776], [-5.976, 2.71, 20.7], [-1.874, 5.663, 20.767], [-7.749, 0.785, 21.028], [-3.575, 3.735, 21.102]]}}, {"contact_face": "(111)", "contact_strains_percent": [4.6, -3.5], "area_angstrom2": 98.4, "formula": "As53Ga24Ge52In24Ti33", "electron_barrier_eV": 0.05, "hole_barrier_eV": 0.47, "interface_energy_J_per_m2": 0.78, "rough_electron_barriers_at_the_semiconductors_upper_and_lower_faces_from_the_field_in_its_middle_eV": [0.14, -0.04], "k_mesh": [4, 4, 1], "largest_force_eV_per_angstrom": 0.027, "relaxation_settled": true, "thickest_mixed_layer_angstrom": 0.3, "contact_atoms": 85, "contact_atoms_over_3.6_angstrom_from_the_semiconductors": 52, "structure_from_the_learned_potential": {"lattice_angstrom": [[8.308, 5.92, 0.0], [-8.308, 5.92, 0.0], [-3.085, -2.166, 40.11]], "species": ["Ge", "Ge", "Ge", "Ge", "Ge", "Ge", "Ge", "Ge", "Ge", "Ge", "Ti", "Ti", "Ti", "Ge", "Ti", "Ge", "Ti", "Ti", "Ti", "Ge", "Ti", "Ge", "As", "As", "Ge", "As", "Ti", "Ga", "As", "As", "As", "In", "As", "In", "As", "In", "In", "Ga", "Ga", "Ga", "Ga", "As", "As", "As", "As", "As", "In", "As", "In", "As", "In", "As", "In", "Ga", "As", "Ga", "As", "Ga", "As", "Ga", "As", "As", "In", "As", "In", "As", "In", "As", "In", "Ga", "As", "Ga", "As", "Ga", "As", "Ga", "As", "As", "In", "As", "In", "As", "In", "As", "In", "Ga", "As", "Ga", "As", "Ga", "As", "Ga", "As", "As", "As", "As", "As", "In", "In", "In", "In", "Ga", "Ga", "Ga", "Ga", "As", "As", "As", "As", "As", "As", "As", "As", "In", "In", "In", "In", "Ga", "As", "Ga", "As", "Ga", "As", "Ge", "As", "As", "Ti", "Ti", "Ti", "Ti", "Ti", "Ti", "Ge", "Ge", "Ti", "Ti", "Ge", "Ge", "Ge", "Ge", "Ge", "Ge", "Ge", "Ge", "Ge", "Ge", "Ge", "Ge", "Ge", "Ge", "Ti", "Ti", "Ti", "Ti", "Ti", "Ti", "Ti", "Ti", "Ge", "Ge", "Ge", "Ge", "Ge", "Ge", "Ge", "Ge", "Ge", "Ge", "Ge", "Ge", "Ge", "Ge", "Ge", "Ge", "Ti", "Ti", "Ti", "Ti", "Ti", "Ti", "Ti", "Ti", "Ge", "Ge", "Ge", "Ge"], "cartesian_positions_angstrom": [[-7.632, 6.559, -15.381], [-3.458, 3.627, -15.347], [-1.402, 8.072, -15.201], [2.823, 5.065, -15.216], [-0.955, 2.657, -15.141], [-5.103, 5.592, -15.077], [1.153, 7.047, -15.014], [5.355, 4.156, -14.525], [4.406, 7.106, -14.194], [-1.839, 5.462, -14.044], [0.608, 4.593, -13.851], [2.688, 9.024, -13.771], [6.949, 6.219, -13.769], [2.495, 2.77, -13.656], [-3.504, 7.45, -13.666], [0.206, 10.011, -13.526], [-6.407, 6.044, -12.951], [-2.303, 2.953, -12.889], [-0.09, 7.48, -12.827], [0.213, 2.264, -12.591], [3.7, 5.253, -12.38], [-4.186, 4.839, -12.291], [2.329, 7.532, -11.615], [-2.214, 7.797, -11.532], [1.052, 5.445, -11.47], [5.8, 6.58, -11.464], [-1.782, 5.307, -11.375], [-0.309, 11.38, -11.16], [-6.768, 7.126, -10.807], [4.024, 4.642, -9.569], [-3.968, 4.692, -9.509], [-2.104, 2.752, -9.688], [-0.054, 4.687, -9.355], [2.277, 8.907, -9.365], [-0.021, 10.192, -9.103], [-2.301, 8.911, -9.184], [2.06, 3.048, -9.028], [4.168, 5.891, -7.36], [-4.141, 5.851, -7.283], [-0.04, 11.816, -7.252], [0.014, 6.005, -7.229], [6.246, 7.321, -7.391], [2.134, 7.299, -7.294], [-2.122, 7.247, -7.22], [-6.241, 7.186, -7.158], [-4.154, 4.557, -5.193], [2.077, 8.88, -5.193], [0.0, 10.478, -5.193], [-2.077, 8.88, -5.193], [0.0, 4.557, -5.193], [-2.077, 2.96, -5.193], [4.154, 4.557, -5.193], [2.077, 2.96, -5.193], [-4.154, 5.92, -3.116], [2.077, 7.283, -3.116], [-8.308, 5.92, -3.116], [-2.077, 7.283, -3.116], [0.0, 5.92, -3.116], [6.231, 7.283, -3.116], [4.154, 5.92, -3.116], [-6.231, 7.283, -3.116], [-4.154, 4.557, -1.038], [2.077, 8.88, -1.038], [0.0, 10.478, -1.038], [-2.077, 8.88, -1.038], [0.0, 4.557, -1.038], [-2.077, 2.96, -1.038], [4.154, 4.557, -1.038], [2.077, 2.96, -1.038], [-4.154, 5.92, 1.038], [2.077, 7.283, 1.038], [-8.308, 5.92, 1.038], [-2.077, 7.283, 1.038], [0.0, 5.92, 1.038], [6.231, 7.283, 1.038], [4.154, 5.92, 1.038], [-6.231, 7.283, 1.038], [-4.154, 4.557, 3.116], [2.077, 8.88, 3.116], [0.0, 10.478, 3.116], [-2.077, 8.88, 3.116], [0.0, 4.557, 3.116], [-2.077, 2.96, 3.116], [4.154, 4.557, 3.116], [2.077, 2.96, 3.116], [-4.154, 5.92, 5.193], [2.077, 7.283, 5.193], [-8.308, 5.92, 5.193], [-2.077, 7.283, 5.193], [0.0, 5.92, 5.193], [6.231, 7.283, 5.193], [4.154, 5.92, 5.193], [-6.231, 7.283, 5.193], [-4.165, 4.507, 7.193], [0.005, 4.534, 7.244], [-0.014, 10.477, 7.252], [4.159, 4.547, 7.285], [-2.074, 2.942, 7.293], [2.052, 8.858, 7.288], [2.082, 2.939, 7.305], [-2.078, 8.858, 7.303], [-4.179, 5.87, 9.206], [-0.025, 11.882, 9.276], [0.041, 5.86, 9.317], [4.16, 5.908, 9.353], [-2.082, 7.198, 9.368], [2.081, 7.262, 9.387], [-6.221, 7.285, 9.424], [6.212, 7.332, 9.434], [-0.092, 10.381, 11.248], [-4.224, 4.588, 11.312], [0.108, 4.449, 11.365], [4.144, 4.609, 11.527], [2.044, 8.866, 11.474], [-2.172, 8.733, 11.505], [-2.104, 2.961, 11.618], [2.047, 2.688, 11.792], [-4.616, 6.601, 12.772], [5.273, 6.361, 12.998], [-0.48, 11.703, 13.238], [-2.183, 6.619, 13.529], [0.378, 5.411, 13.63], [1.613, 7.581, 13.729], [-0.921, 2.491, 14.241], [-3.132, 9.632, 14.45], [-5.346, 5.042, 14.565], [3.423, 5.69, 14.702], [-6.94, 7.085, 14.767], [-0.845, 8.48, 14.795], [-2.817, 4.315, 14.873], [6.649, 5.584, 15.642], [-3.68, 6.987, 15.736], [5.052, 7.669, 15.74], [2.933, 3.09, 15.748], [2.572, 8.614, 15.842], [0.504, 4.045, 15.875], [0.746, 10.494, 15.968], [-1.113, 6.104, 16.076], [2.087, 6.077, 16.919], [-0.052, 1.573, 16.931], [-2.128, 9.005, 16.993], [-4.097, 4.631, 17.15], [4.621, 5.179, 17.294], [0.44, 8.046, 17.327], [-5.78, 6.637, 17.373], [-1.604, 3.617, 17.38], [-2.425, 6.526, 18.356], [1.778, 3.572, 18.237], [3.808, 8.008, 18.242], [-0.358, 10.988, 18.331], [0.055, 5.559, 18.635], [-4.107, 8.54, 18.643], [6.259, 7.047, 18.61], [2.088, 10.022, 18.654], [-6.969, 6.961, 19.651], [-2.809, 4.016, 19.664], [-0.734, 8.446, 19.648], [3.417, 5.479, 19.589], [-4.504, 6.018, 19.998], [-0.312, 3.056, 19.883], [1.765, 7.51, 19.901], [5.884, 4.516, 19.898], [-1.188, 6.001, 20.931], [2.951, 2.994, 20.899], [5.06, 7.462, 20.898], [0.896, 10.427, 20.943], [-2.839, 7.986, 21.276], [1.332, 5.012, 21.174], [3.387, 9.435, 21.225], [7.589, 6.514, 21.246], [0.444, 7.901, 22.206], [4.657, 4.987, 22.181], [-1.568, 3.509, 22.179], [-5.761, 6.48, 22.328], [2.961, 6.968, 22.469], [-1.187, 9.948, 22.486], [0.886, 2.555, 22.54], [-3.288, 5.512, 22.551], [-4.067, 8.374, 23.576], [0.11, 5.416, 23.452], [2.198, 9.877, 23.529], [6.38, 6.94, 23.492], [-1.612, 7.412, 23.915], [2.549, 4.405, 23.762], [-3.631, 3.028, 23.794], [-7.799, 5.985, 23.957]]}, "structure_relaxed_in_r2scan": {"lattice_angstrom": [[8.308, 5.92, 0.0], [-8.308, 5.92, 0.0], [-3.09, -2.126, 40.058]], "species": ["Ge", "Ge", "Ge", "Ge", "Ge", "Ge", "Ge", "Ge", "Ge", "Ge", "Ti", "Ti", "Ti", "Ge", "Ti", "Ge", "Ti", "Ti", "Ti", "Ge", "Ti", "Ge", "As", "As", "Ge", "As", "Ti", "Ga", "As", "As", "As", "In", "As", "In", "As", "In", "In", "Ga", "Ga", "Ga", "Ga", "As", "As", "As", "As", "As", "In", "As", "In", "As", "In", "As", "In", "Ga", "As", "Ga", "As", "Ga", "As", "Ga", "As", "As", "In", "As", "In", "As", "In", "As", "In", "Ga", "As", "Ga", "As", "Ga", "As", "Ga", "As", "As", "In", "As", "In", "As", "In", "As", "In", "Ga", "As", "Ga", "As", "Ga", "As", "Ga", "As", "As", "As", "As", "As", "In", "In", "In", "In", "Ga", "Ga", "Ga", "Ga", "As", "As", "As", "As", "As", "As", "As", "As", "In", "In", "In", "In", "Ga", "As", "Ga", "As", "Ga", "As", "Ge", "As", "As", "Ti", "Ti", "Ti", "Ti", "Ti", "Ti", "Ge", "Ge", "Ti", "Ti", "Ge", "Ge", "Ge", "Ge", "Ge", "Ge", "Ge", "Ge", "Ge", "Ge", "Ge", "Ge", "Ge", "Ge", "Ti", "Ti", "Ti", "Ti", "Ti", "Ti", "Ti", "Ti", "Ge", "Ge", "Ge", "Ge", "Ge", "Ge", "Ge", "Ge", "Ge", "Ge", "Ge", "Ge", "Ge", "Ge", "Ge", "Ge", "Ti", "Ti", "Ti", "Ti", "Ti", "Ti", "Ti", "Ti", "Ge", "Ge", "Ge", "Ge"], "cartesian_positions_angstrom": [[-7.642, 6.57, -15.35], [-3.49, 3.607, -15.331], [-1.421, 8.032, -15.197], [2.788, 5.027, -15.242], [-0.984, 2.618, -15.108], [-5.131, 5.531, -15.077], [1.122, 6.998, -15.0], [5.295, 4.112, -14.557], [4.406, 7.091, -14.209], [-1.852, 5.414, -13.978], [0.6, 4.542, -13.837], [2.652, 8.968, -13.784], [6.925, 6.165, -13.739], [2.472, 2.716, -13.646], [-3.525, 7.4, -13.674], [0.205, 9.97, -13.678], [-6.443, 6.05, -12.974], [-2.348, 2.915, -12.85], [-0.136, 7.519, -12.835], [0.141, 2.264, -12.522], [3.646, 5.273, -12.471], [-4.277, 4.784, -12.32], [2.235, 7.521, -11.592], [-2.242, 7.782, -11.518], [0.979, 5.434, -11.472], [5.788, 6.495, -11.453], [-1.961, 5.284, -11.308], [-0.285, 11.378, -11.195], [-6.726, 7.135, -10.819], [4.027, 4.637, -9.537], [-3.943, 4.701, -9.476], [-2.056, 2.722, -9.756], [-0.033, 4.714, -9.335], [2.304, 8.934, -9.361], [-0.007, 10.195, -9.117], [-2.283, 8.912, -9.183], [2.043, 3.055, -9.018], [4.193, 5.888, -7.352], [-4.116, 5.856, -7.272], [-0.03, 11.823, -7.262], [0.047, 6.031, -7.226], [6.26, 7.336, -7.405], [2.166, 7.314, -7.287], [-2.101, 7.25, -7.214], [-6.225, 7.182, -7.157], [-4.154, 4.557, -5.193], [2.077, 8.88, -5.193], [0.0, 10.478, -5.193], [-2.077, 8.88, -5.193], [0.0, 4.557, -5.193], [-2.077, 2.96, -5.193], [4.154, 4.557, -5.193], [2.077, 2.96, -5.193], [-4.154, 5.92, -3.116], [2.077, 7.283, -3.116], [-8.308, 5.92, -3.116], [-2.077, 7.283, -3.116], [0.0, 5.92, -3.116], [6.231, 7.283, -3.116], [4.154, 5.92, -3.116], [-6.231, 7.283, -3.116], [-4.154, 4.557, -1.038], [2.077, 8.88, -1.038], [0.0, 10.478, -1.038], [-2.077, 8.88, -1.038], [0.0, 4.557, -1.038], [-2.077, 2.96, -1.038], [4.154, 4.557, -1.038], [2.077, 2.96, -1.038], [-4.154, 5.92, 1.038], [2.077, 7.283, 1.038], [-8.308, 5.92, 1.038], [-2.077, 7.283, 1.038], [0.0, 5.92, 1.038], [6.231, 7.283, 1.038], [4.154, 5.92, 1.038], [-6.231, 7.283, 1.038], [-4.154, 4.557, 3.116], [2.077, 8.88, 3.116], [0.0, 10.478, 3.116], [-2.077, 8.88, 3.116], [0.0, 4.557, 3.116], [-2.077, 2.96, 3.116], [4.154, 4.557, 3.116], [2.077, 2.96, 3.116], [-4.154, 5.92, 5.193], [2.077, 7.283, 5.193], [-8.308, 5.92, 5.193], [-2.077, 7.283, 5.193], [0.0, 5.92, 5.193], [6.231, 7.283, 5.193], [4.154, 5.92, 5.193], [-6.231, 7.283, 5.193], [-4.163, 4.514, 7.197], [0.009, 4.542, 7.245], [-0.018, 10.485, 7.25], [4.162, 4.562, 7.283], [-2.069, 2.945, 7.302], [2.053, 8.867, 7.293], [2.088, 2.943, 7.316], [-2.08, 8.859, 7.31], [-4.185, 5.867, 9.228], [-0.036, 11.902, 9.28], [0.04, 5.883, 9.317], [4.181, 5.926, 9.364], [-2.083, 7.202, 9.369], [2.088, 7.277, 9.384], [-6.221, 7.296, 9.434], [6.214, 7.37, 9.463], [-0.093, 10.382, 11.234], [-4.228, 4.611, 11.35], [0.099, 4.476, 11.351], [4.128, 4.586, 11.49], [2.047, 8.875, 11.478], [-2.183, 8.744, 11.519], [-2.089, 2.989, 11.7], [2.014, 2.702, 11.823], [-4.636, 6.645, 12.834], [5.229, 6.314, 12.974], [-0.521, 11.655, 13.239], [-2.198, 6.601, 13.515], [0.432, 5.419, 13.629], [1.607, 7.586, 13.724], [-0.934, 2.391, 14.259], [-3.117, 9.587, 14.437], [-5.334, 5.025, 14.597], [3.414, 5.666, 14.712], [-6.91, 7.098, 14.778], [-0.812, 8.48, 14.799], [-2.798, 4.276, 14.857], [6.647, 5.593, 15.635], [-3.659, 7.007, 15.756], [5.054, 7.662, 15.763], [2.966, 3.103, 15.742], [2.581, 8.617, 15.855], [0.532, 4.001, 15.83], [0.739, 10.491, 15.928], [-1.094, 6.096, 16.016], [2.111, 6.069, 16.919], [0.028, 1.561, 16.98], [-2.064, 9.002, 17.028], [-4.074, 4.622, 17.141], [4.632, 5.127, 17.281], [0.476, 8.024, 17.316], [-5.746, 6.597, 17.371], [-1.605, 3.577, 17.327], [-2.392, 6.499, 18.309], [1.805, 3.552, 18.217], [3.831, 7.969, 18.237], [-0.32, 10.954, 18.34], [0.09, 5.555, 18.605], [-4.08, 8.529, 18.634], [6.301, 7.05, 18.588], [2.131, 10.003, 18.637], [-6.983, 6.966, 19.63], [-2.814, 4.005, 19.633], [-0.744, 8.442, 19.617], [3.402, 5.469, 19.564], [-4.51, 6.021, 19.954], [-0.33, 3.069, 19.863], [1.768, 7.513, 19.89], [5.88, 4.538, 19.867], [-1.193, 6.012, 20.899], [2.952, 3.004, 20.875], [5.056, 7.463, 20.871], [0.901, 10.442, 20.923], [-2.85, 7.982, 21.229], [1.322, 5.001, 21.148], [3.376, 9.424, 21.183], [7.562, 6.501, 21.214], [0.456, 7.9, 22.156], [4.656, 4.979, 22.157], [-1.592, 3.495, 22.142], [-5.774, 6.451, 22.27], [2.968, 6.968, 22.457], [-1.191, 9.946, 22.471], [0.876, 2.551, 22.49], [-3.296, 5.515, 22.507], [-4.104, 8.358, 23.516], [0.066, 5.417, 23.422], [2.17, 9.88, 23.501], [6.329, 6.942, 23.456], [-1.635, 7.437, 23.86], [2.522, 4.41, 23.718], [-3.671, 3.038, 23.767], [-7.833, 5.993, 23.914]]}}, {"contact_face": "(100)", "contact_strains_percent": [1.6, -3.7], "area_angstrom2": 73.8, "formula": "As42Ga19Ge34In21Ti19", "electron_barrier_eV": -0.0, "hole_barrier_eV": 0.52, "interface_energy_J_per_m2": 1.03, "rough_electron_barriers_at_the_semiconductors_upper_and_lower_faces_from_the_field_in_its_middle_eV": [0.11, -0.11], "k_mesh": [4, 2, 1], "largest_force_eV_per_angstrom": 0.061, "relaxation_settled": true, "thickest_mixed_layer_angstrom": 0.2, "contact_atoms": 53, "contact_atoms_over_3.6_angstrom_from_the_semiconductors": 29, "structure_from_the_learned_potential": {"lattice_angstrom": [[0.0, 5.92, 0.0], [-12.462, 0.0, 0.0], [-2.197, 0.203, 40.247]], "species": ["Ti", "Ge", "Ti", "Ge", "Ge", "Ge", "Ge", "Ge", "Ti", "Ti", "Ge", "Ge", "Ti", "Ge", "In", "In", "As", "As", "In", "As", "As", "Ga", "Ga", "As", "Ga", "As", "As", "As", "As", "In", "In", "In", "Ga", "Ga", "Ga", "As", "As", "As", "As", "In", "As", "In", "As", "In", "Ga", "As", "Ga", "As", "Ga", "As", "As", "In", "As", "In", "As", "In", "Ga", "As", "Ga", "As", "Ga", "As", "As", "In", "As", "In", "As", "In", "Ga", "As", "Ga", "As", "Ga", "As", "As", "As", "As", "In", "In", "In", "Ga", "As", "Ga", "Ga", "As", "As", "As", "In", "As", "In", "As", "In", "Ga", "As", "As", "Ti", "Ti", "As", "Ge", "Ge", "Ge", "Ge", "Ge", "Ti", "Ti", "Ti", "Ti", "Ge", "Ge", "Ge", "Ge", "Ge", "Ge", "Ge", "Ge", "Ti", "Ti", "Ti", "Ti", "Ge", "Ge", "Ge", "Ge", "Ge", "Ge", "Ge", "Ge", "Ti", "Ti", "Ti", "Ti", "Ge", "Ge", "Ge", "Ge"], "cartesian_positions_angstrom": [[-1.011, 2.174, -17.482], [-2.962, 0.312, -17.356], [-7.197, 2.173, -17.251], [-11.488, 3.949, -17.183], [-5.271, 4.022, -17.094], [-9.317, 0.463, -17.059], [-2.98, 3.369, -16.261], [-9.285, 3.188, -16.165], [-0.994, 5.151, -16.113], [-7.382, 5.079, -16.059], [-11.633, 1.175, -16.012], [-5.272, 0.9, -15.921], [-10.43, 5.135, -14.905], [-3.107, 6.212, -14.719], [-6.28, 2.922, -14.011], [-10.553, 2.533, -13.668], [-0.089, 4.461, -13.571], [-8.319, 4.745, -13.554], [-2.239, 2.743, -13.493], [-4.183, 4.505, -13.244], [-6.207, 1.492, -11.63], [-0.024, 5.794, -11.415], [-8.192, 5.961, -11.415], [-10.381, 1.245, -11.431], [-4.212, 5.934, -11.279], [-2.056, 1.277, -11.339], [-8.288, 4.57, -9.374], [-12.449, 4.519, -9.322], [-4.174, 4.559, -9.263], [-6.233, 2.956, -9.424], [-10.362, 2.959, -9.391], [-2.085, 2.97, -9.32], [-8.296, 5.916, -7.27], [-12.45, 5.93, -7.26], [-4.171, 5.937, -7.226], [-6.24, 1.384, -7.308], [-10.368, 1.369, -7.295], [-2.078, 1.355, -7.261], [-8.308, 4.557, -5.193], [-10.385, 2.96, -5.193], [-4.154, 4.557, -5.193], [-6.231, 2.96, -5.193], [-12.462, 4.557, -5.193], [-2.077, 2.96, -5.193], [-8.308, 0.0, -3.116], [-10.385, 1.363, -3.116], [-4.154, 0.0, -3.116], [-6.231, 1.363, -3.116], [-12.462, 0.0, -3.116], [-2.077, 1.363, -3.116], [-8.308, 4.557, -1.038], [-10.385, 2.96, -1.038], [-4.154, 4.557, -1.038], [-6.231, 2.96, -1.038], [-12.462, 4.557, -1.038], [-2.077, 2.96, -1.038], [-8.308, 0.0, 1.038], [-10.385, 1.363, 1.038], [-4.154, 0.0, 1.038], [-6.231, 1.363, 1.038], [-12.462, 0.0, 1.038], [-2.077, 1.363, 1.038], [-8.308, 4.557, 3.116], [-10.385, 2.96, 3.116], [-4.154, 4.557, 3.116], [-6.231, 2.96, 3.116], [-12.462, 4.557, 3.116], [-2.077, 2.96, 3.116], [-8.308, 0.0, 5.193], [-10.385, 1.363, 5.193], [-4.154, 0.0, 5.193], [-6.231, 1.363, 5.193], [-12.462, 0.0, 5.193], [-2.077, 1.363, 5.193], [-0.009, 4.504, 7.158], [-8.265, 4.55, 7.286], [-4.195, 4.567, 7.292], [-10.339, 2.975, 7.26], [-2.131, 2.971, 7.272], [-6.233, 2.888, 7.356], [-0.023, 5.914, 9.124], [-10.377, 1.293, 9.275], [-4.122, 5.9, 9.388], [-8.326, 5.824, 9.419], [-2.073, 1.377, 9.368], [-6.245, 1.315, 9.516], [-12.432, 4.557, 11.104], [-10.471, 2.807, 11.409], [-4.118, 4.62, 11.517], [-2.026, 2.978, 11.47], [-8.462, 4.542, 11.558], [-6.35, 2.946, 11.612], [-11.613, 6.262, 12.713], [-1.376, 1.259, 13.669], [-7.464, 1.291, 13.844], [-9.341, 5.408, 13.93], [-3.314, 5.317, 13.948], [-5.214, 3.473, 14.073], [-11.19, 3.465, 14.113], [-8.276, 3.402, 15.064], [-1.992, 3.475, 15.038], [-4.448, 1.308, 15.157], [-10.558, 1.28, 15.261], [-6.376, 5.367, 15.34], [-0.099, 5.399, 15.312], [-0.133, 2.356, 16.357], [-6.382, 2.361, 16.477], [-2.213, 0.449, 16.458], [-4.221, 4.334, 16.489], [-8.431, 0.461, 16.528], [-10.472, 4.333, 16.522], [-5.296, 0.419, 17.798], [-11.518, 0.439, 17.788], [-7.434, 4.315, 17.789], [-1.163, 4.308, 17.738], [-3.24, 2.374, 17.809], [-9.449, 2.385, 17.854], [-9.472, 5.327, 19.07], [-3.221, 5.34, 19.016], [-7.431, 1.364, 19.119], [-1.2, 1.338, 19.035], [-5.297, 3.41, 19.038], [-11.494, 3.374, 19.076], [-8.405, 3.42, 20.451], [-2.162, 3.392, 20.324], [-10.533, 1.328, 20.406], [-4.26, 1.384, 20.346], [-6.358, 5.346, 20.403], [-0.109, 5.316, 20.336], [-0.126, 2.37, 21.551], [-6.36, 2.371, 21.662], [-10.547, 4.373, 21.694], [-4.296, 4.351, 21.563], [-8.392, 0.397, 21.698], [-2.082, 0.374, 21.649]]}, "structure_relaxed_in_r2scan": {"lattice_angstrom": [[0.0, 5.92, 0.0], [-12.462, 0.0, 0.0], [-2.159, 0.15, 40.128]], "species": ["Ti", "Ge", "Ti", "Ge", "Ge", "Ge", "Ge", "Ge", "Ti", "Ti", "Ge", "Ge", "Ti", "Ge", "In", "In", "As", "As", "In", "As", "As", "Ga", "Ga", "As", "Ga", "As", "As", "As", "As", "In", "In", "In", "Ga", "Ga", "Ga", "As", "As", "As", "As", "In", "As", "In", "As", "In", "Ga", "As", "Ga", "As", "Ga", "As", "As", "In", "As", "In", "As", "In", "Ga", "As", "Ga", "As", "Ga", "As", "As", "In", "As", "In", "As", "In", "Ga", "As", "Ga", "As", "Ga", "As", "As", "As", "As", "In", "In", "In", "Ga", "As", "Ga", "Ga", "As", "As", "As", "In", "As", "In", "As", "In", "Ga", "As", "As", "Ti", "Ti", "As", "Ge", "Ge", "Ge", "Ge", "Ge", "Ti", "Ti", "Ti", "Ti", "Ge", "Ge", "Ge", "Ge", "Ge", "Ge", "Ge", "Ge", "Ti", "Ti", "Ti", "Ti", "Ge", "Ge", "Ge", "Ge", "Ge", "Ge", "Ge", "Ge", "Ti", "Ti", "Ti", "Ti", "Ge", "Ge", "Ge", "Ge"], "cartesian_positions_angstrom": [[-1.017, 2.237, -17.375], [-2.951, 0.38, -17.369], [-7.2, 2.217, -17.2], [-11.492, 4.063, -17.142], [-5.288, 4.12, -17.11], [-9.342, 0.459, -17.067], [-2.998, 3.385, -16.185], [-9.291, 3.196, -16.108], [-1.007, 5.241, -16.049], [-7.403, 5.133, -16.026], [-11.606, 1.243, -15.965], [-5.24, 0.964, -15.966], [-10.433, 5.177, -14.89], [-3.212, 5.968, -14.706], [-6.36, 2.878, -14.028], [-10.511, 2.568, -13.649], [-0.087, 4.456, -13.548], [-8.34, 4.72, -13.508], [-2.17, 2.618, -13.631], [-4.203, 4.325, -13.176], [-6.202, 1.471, -11.627], [-0.004, 5.782, -11.418], [-8.187, 5.95, -11.395], [-10.377, 1.257, -11.42], [-4.2, 5.907, -11.304], [-2.044, 1.257, -11.384], [-8.285, 4.564, -9.35], [-12.446, 4.516, -9.313], [-4.163, 4.554, -9.264], [-6.224, 2.951, -9.437], [-10.36, 2.953, -9.388], [-2.078, 2.956, -9.367], [-8.292, 5.916, -7.265], [-12.451, 5.928, -7.263], [-4.16, 5.933, -7.231], [-6.231, 1.38, -7.31], [-10.366, 1.366, -7.29], [-2.075, 1.363, -7.276], [-8.308, 4.557, -5.193], [-10.385, 2.96, -5.193], [-4.154, 4.557, -5.193], [-6.231, 2.96, -5.193], [-12.462, 4.557, -5.193], [-2.077, 2.96, -5.193], [-8.308, 0.0, -3.116], [-10.385, 1.363, -3.116], [-4.154, 0.0, -3.116], [-6.231, 1.363, -3.116], [-12.462, 0.0, -3.116], [-2.077, 1.363, -3.116], [-8.308, 4.557, -1.038], [-10.385, 2.96, -1.038], [-4.154, 4.557, -1.038], [-6.231, 2.96, -1.038], [-12.462, 4.557, -1.038], [-2.077, 2.96, -1.038], [-8.308, 0.0, 1.038], [-10.385, 1.363, 1.038], [-4.154, 0.0, 1.038], [-6.231, 1.363, 1.038], [-12.462, 0.0, 1.038], [-2.077, 1.363, 1.038], [-8.308, 4.557, 3.116], [-10.385, 2.96, 3.116], [-4.154, 4.557, 3.116], [-6.231, 2.96, 3.116], [-12.462, 4.557, 3.116], [-2.077, 2.96, 3.116], [-8.308, 0.0, 5.193], [-10.385, 1.363, 5.193], [-4.154, 0.0, 5.193], [-6.231, 1.363, 5.193], [-12.462, 0.0, 5.193], [-2.077, 1.363, 5.193], [-0.012, 4.496, 7.15], [-8.259, 4.548, 7.282], [-4.198, 4.563, 7.288], [-10.34, 2.982, 7.262], [-2.13, 2.968, 7.276], [-6.231, 2.874, 7.371], [-0.008, 5.911, 9.119], [-10.376, 1.295, 9.258], [-4.111, 5.895, 9.391], [-8.341, 5.815, 9.422], [-2.063, 1.37, 9.356], [-6.246, 1.308, 9.534], [-12.395, 4.523, 11.087], [-10.468, 2.713, 11.475], [-4.102, 4.622, 11.517], [-2.016, 2.977, 11.462], [-8.498, 4.532, 11.558], [-6.334, 2.986, 11.622], [-11.655, 6.239, 12.717], [-1.406, 1.23, 13.638], [-7.405, 1.242, 13.885], [-9.327, 5.426, 13.92], [-3.338, 5.319, 13.959], [-5.266, 3.488, 14.131], [-11.3, 3.521, 14.106], [-8.328, 3.383, 15.098], [-1.986, 3.462, 15.034], [-4.409, 1.341, 15.187], [-10.5, 1.371, 15.299], [-6.375, 5.374, 15.379], [-0.096, 5.452, 15.319], [-0.135, 2.371, 16.416], [-6.377, 2.374, 16.48], [-2.216, 0.438, 16.476], [-4.206, 4.373, 16.512], [-8.438, 0.426, 16.55], [-10.468, 4.36, 16.507], [-5.294, 0.424, 17.79], [-11.516, 0.444, 17.785], [-7.424, 4.326, 17.801], [-1.162, 4.343, 17.726], [-3.222, 2.383, 17.751], [-9.445, 2.394, 17.793], [-9.466, 5.345, 19.071], [-3.198, 5.373, 19.014], [-7.405, 1.385, 19.083], [-1.163, 1.38, 19.026], [-5.288, 3.408, 19.032], [-11.504, 3.397, 19.03], [-8.395, 3.4, 20.384], [-2.153, 3.402, 20.298], [-10.514, 1.386, 20.35], [-4.245, 1.418, 20.309], [-6.345, 5.359, 20.394], [-0.091, 5.344, 20.356], [-0.118, 2.379, 21.54], [-6.367, 2.382, 21.628], [-10.51, 4.369, 21.635], [-4.275, 4.357, 21.535], [-8.425, 0.383, 21.602], [-2.099, 0.376, 21.604]]}}, {"contact_face": "(111)", "contact_strains_percent": [5.1, -4.0], "area_angstrom2": 98.4, "formula": "As53Ga24Ge55In26Ti33", "electron_barrier_eV": -0.0, "hole_barrier_eV": 0.52, "interface_energy_J_per_m2": 0.91, "rough_electron_barriers_at_the_semiconductors_upper_and_lower_faces_from_the_field_in_its_middle_eV": [0.1, -0.1], "k_mesh": [4, 4, 1], "largest_force_eV_per_angstrom": 0.096, "relaxation_settled": true, "thickest_mixed_layer_angstrom": 1.1, "contact_atoms": 88, "contact_atoms_over_3.6_angstrom_from_the_semiconductors": 57, "structure_from_the_learned_potential": {"lattice_angstrom": [[8.308, 5.92, 0.0], [-8.308, 5.92, 0.0], [6.087, 0.677, 41.599]], "species": ["Ge", "Ge", "Ge", "Ge", "Ge", "Ge", "Ge", "Ge", "Ge", "Ge", "Ti", "Ge", "Ti", "Ge", "Ti", "Ti", "Ti", "Ti", "Ti", "Ti", "Ge", "Ge", "Ge", "Ge", "As", "As", "In", "As", "Ti", "In", "As", "In", "As", "Ga", "Ga", "Ga", "As", "As", "As", "Ga", "As", "As", "As", "In", "In", "As", "In", "In", "Ga", "Ga", "Ga", "Ga", "As", "As", "As", "As", "As", "In", "As", "In", "As", "In", "As", "In", "Ga", "As", "Ga", "As", "Ga", "As", "Ga", "As", "As", "In", "As", "In", "As", "In", "As", "In", "Ga", "As", "Ga", "As", "Ga", "As", "Ga", "As", "As", "In", "As", "In", "As", "In", "As", "In", "Ga", "As", "Ga", "As", "Ga", "As", "Ga", "As", "As", "As", "As", "As", "In", "In", "In", "In", "Ga", "Ga", "Ga", "As", "As", "As", "Ga", "As", "As", "In", "As", "In", "As", "As", "In", "As", "Ge", "Ge", "Ge", "Ti", "Ti", "Ti", "Ti", "Ti", "Ti", "Ti", "Ti", "Ge", "Ge", "Ge", "Ge", "Ge", "Ge", "Ge", "Ge", "Ge", "Ge", "Ge", "Ge", "Ge", "Ge", "Ge", "Ge", "Ti", "Ti", "Ti", "Ti", "Ti", "Ti", "Ti", "Ti", "Ge", "Ge", "Ge", "Ge", "Ge", "Ge", "Ge", "Ge", "Ge", "Ge", "Ge", "Ge", "Ge", "Ge", "Ge", "Ge", "Ti", "Ti", "Ti", "Ti", "Ti", "Ti", "Ti", "Ti", "Ge", "Ge", "Ge", "Ge"], "cartesian_positions_angstrom": [[4.92, 4.913, -18.254], [-1.34, 6.372, -18.252], [2.762, 9.361, -18.218], [0.811, 2.0, -18.162], [-3.074, 8.271, -17.976], [3.12, 6.837, -17.848], [-1.052, 3.865, -17.822], [0.982, 11.294, -17.728], [-3.828, 5.298, -16.966], [6.574, 6.809, -16.748], [0.776, 5.872, -16.774], [0.282, 8.345, -16.681], [-3.519, 2.74, -16.682], [2.332, 3.877, -16.61], [-1.428, 10.215, -16.567], [-5.521, 7.24, -16.443], [-2.301, 7.147, -15.771], [4.164, 5.87, -15.702], [-0.055, 3.137, -15.611], [2.102, 10.413, -15.585], [-3.726, 9.239, -15.478], [2.544, 7.845, -15.19], [0.388, 0.654, -15.119], [-2.658, 4.423, -14.826], [-0.507, 5.757, -14.59], [-4.416, 5.898, -14.046], [5.859, 7.591, -14.028], [0.356, 10.562, -13.557], [1.817, 5.889, -13.544], [-1.673, 8.776, -13.534], [3.992, 4.584, -13.318], [1.639, 2.99, -13.326], [2.174, 7.389, -11.611], [-4.129, 6.186, -11.536], [0.131, 5.73, -11.475], [0.064, 11.799, -11.38], [6.268, 7.211, -11.45], [-1.905, 7.279, -11.391], [-6.279, 7.353, -11.294], [4.166, 5.923, -11.2], [-4.146, 4.619, -9.527], [0.002, 10.445, -9.333], [-0.016, 4.587, -9.293], [2.108, 8.904, -9.414], [-2.088, 3.003, -9.411], [4.152, 4.505, -9.226], [-2.064, 8.85, -9.315], [2.023, 2.996, -9.207], [-4.149, 5.874, -7.313], [-0.005, 11.838, -7.261], [-0.0, 5.95, -7.235], [4.169, 5.944, -7.229], [2.093, 7.309, -7.314], [6.234, 7.312, -7.317], [-2.091, 7.264, -7.25], [-6.222, 7.238, -7.232], [-4.154, 4.557, -5.193], [2.077, 8.88, -5.193], [0.0, 10.478, -5.193], [-2.077, 8.88, -5.193], [0.0, 4.557, -5.193], [-2.077, 2.96, -5.193], [4.154, 4.557, -5.193], [2.077, 2.96, -5.193], [-4.154, 5.92, -3.116], [2.077, 7.283, -3.116], [-8.308, 5.92, -3.116], [-2.077, 7.283, -3.116], [0.0, 5.92, -3.116], [6.231, 7.283, -3.116], [4.154, 5.92, -3.116], [-6.231, 7.283, -3.116], [-4.154, 4.557, -1.038], [2.077, 8.88, -1.038], [0.0, 10.478, -1.038], [-2.077, 8.88, -1.038], [0.0, 4.557, -1.038], [-2.077, 2.96, -1.038], [4.154, 4.557, -1.038], [2.077, 2.96, -1.038], [-4.154, 5.92, 1.038], [2.077, 7.283, 1.038], [-8.308, 5.92, 1.038], [-2.077, 7.283, 1.038], [0.0, 5.92, 1.038], [6.231, 7.283, 1.038], [4.154, 5.92, 1.038], [-6.231, 7.283, 1.038], [-4.154, 4.557, 3.116], [2.077, 8.88, 3.116], [0.0, 10.478, 3.116], [-2.077, 8.88, 3.116], [0.0, 4.557, 3.116], [-2.077, 2.96, 3.116], [4.154, 4.557, 3.116], [2.077, 2.96, 3.116], [-4.154, 5.92, 5.193], [2.077, 7.283, 5.193], [-8.308, 5.92, 5.193], [-2.077, 7.283, 5.193], [0.0, 5.92, 5.193], [6.231, 7.283, 5.193], [4.154, 5.92, 5.193], [-6.231, 7.283, 5.193], [0.056, 4.426, 7.141], [-4.171, 4.574, 7.225], [-0.017, 10.506, 7.304], [4.115, 4.539, 7.32], [2.045, 8.936, 7.216], [-2.098, 2.978, 7.231], [-2.087, 8.905, 7.287], [2.106, 2.8, 7.444], [0.009, 5.889, 9.036], [-4.277, 6.024, 9.21], [4.151, 6.029, 9.306], [2.02, 7.298, 9.259], [-2.055, 7.201, 9.297], [6.304, 7.27, 9.273], [0.105, 11.838, 9.412], [-6.25, 7.386, 9.769], [-4.308, 4.268, 11.003], [-1.909, 3.105, 11.167], [-0.045, 4.945, 11.368], [1.68, 8.564, 11.549], [-0.124, 10.621, 11.656], [4.139, 5.267, 11.708], [-1.422, 8.08, 11.695], [-4.085, 8.738, 11.915], [1.765, 4.415, 12.981], [-4.644, 5.768, 12.972], [5.822, 7.222, 13.093], [6.111, 4.708, 13.252], [-6.104, 7.829, 13.323], [4.162, 9.183, 13.387], [0.009, 6.357, 13.466], [3.464, 6.322, 14.162], [1.378, 10.783, 14.183], [-0.687, 3.431, 14.207], [-2.918, 7.815, 14.258], [1.773, 8.24, 14.27], [-0.23, 0.923, 14.298], [-2.435, 5.309, 14.32], [3.796, 3.849, 14.704], [-0.964, 9.689, 15.287], [-5.256, 6.823, 15.543], [5.162, 8.272, 15.561], [0.93, 5.332, 15.588], [5.506, 5.721, 15.853], [1.271, 2.799, 15.89], [-4.979, 4.267, 15.894], [-0.886, 7.242, 15.92], [2.57, 7.329, 16.774], [-7.846, 5.835, 16.76], [-1.583, 4.367, 16.772], [-3.637, 8.816, 16.927], [0.895, 9.27, 17.155], [-1.175, 1.864, 17.184], [-3.268, 6.297, 17.152], [2.944, 4.832, 17.214], [6.391, 4.943, 18.15], [-4.008, 3.457, 18.174], [2.226, 1.984, 18.173], [0.132, 6.42, 18.179], [4.653, 6.854, 18.458], [-5.741, 5.387, 18.449], [0.492, 3.901, 18.491], [-1.518, 8.38, 18.477], [1.834, 8.416, 19.418], [-0.25, 1.013, 19.442], [-2.336, 5.446, 19.424], [3.896, 3.962, 19.483], [2.145, 5.892, 19.799], [0.071, 10.326, 19.803], [-2.018, 2.919, 19.818], [-4.102, 7.346, 19.819], [-0.739, 7.407, 20.81], [5.542, 5.929, 20.789], [-4.838, 4.464, 20.766], [1.377, 2.978, 20.814], [-2.424, 9.342, 21.133], [3.824, 7.87, 21.051], [-6.574, 6.379, 21.072], [-0.35, 4.907, 21.08], [3.066, 5.008, 22.079], [1.004, 9.455, 22.057], [-1.112, 2.054, 22.094], [-3.133, 6.507, 22.084], [1.37, 6.95, 22.352], [-0.657, 11.38, 22.438], [-2.758, 4.01, 22.49], [-4.82, 8.427, 22.443]]}, "structure_relaxed_in_r2scan": {"lattice_angstrom": [[8.308, 5.92, 0.0], [-8.308, 5.92, 0.0], [6.158, 0.638, 41.547]], "species": ["Ge", "Ge", "Ge", "Ge", "Ge", "Ge", "Ge", "Ge", "Ge", "Ge", "Ti", "Ge", "Ti", "Ge", "Ti", "Ti", "Ti", "Ti", "Ti", "Ti", "Ge", "Ge", "Ge", "Ge", "As", "As", "In", "As", "Ti", "In", "As", "In", "As", "Ga", "Ga", "Ga", "As", "As", "As", "Ga", "As", "As", "As", "In", "In", "As", "In", "In", "Ga", "Ga", "Ga", "Ga", "As", "As", "As", "As", "As", "In", "As", "In", "As", "In", "As", "In", "Ga", "As", "Ga", "As", "Ga", "As", "Ga", "As", "As", "In", "As", "In", "As", "In", "As", "In", "Ga", "As", "Ga", "As", "Ga", "As", "Ga", "As", "As", "In", "As", "In", "As", "In", "As", "In", "Ga", "As", "Ga", "As", "Ga", "As", "Ga", "As", "As", "As", "As", "As", "In", "In", "In", "In", "Ga", "Ga", "Ga", "As", "As", "As", "Ga", "As", "As", "In", "As", "In", "As", "As", "In", "As", "Ge", "Ge", "Ge", "Ti", "Ti", "Ti", "Ti", "Ti", "Ti", "Ti", "Ti", "Ge", "Ge", "Ge", "Ge", "Ge", "Ge", "Ge", "Ge", "Ge", "Ge", "Ge", "Ge", "Ge", "Ge", "Ge", "Ge", "Ti", "Ti", "Ti", "Ti", "Ti", "Ti", "Ti", "Ti", "Ge", "Ge", "Ge", "Ge", "Ge", "Ge", "Ge", "Ge", "Ge", "Ge", "Ge", "Ge", "Ge", "Ge", "Ge", "Ge", "Ti", "Ti", "Ti", "Ti", "Ti", "Ti", "Ti", "Ti", "Ge", "Ge", "Ge", "Ge"], "cartesian_positions_angstrom": [[4.912, 4.876, -18.264], [-1.356, 6.331, -18.216], [2.764, 9.298, -18.216], [0.771, 1.914, -18.175], [-3.041, 8.255, -17.972], [3.15, 6.796, -17.902], [-1.0, 3.838, -17.849], [1.038, 11.22, -17.755], [-3.837, 5.275, -16.96], [6.586, 6.799, -16.75], [0.781, 5.864, -16.74], [0.268, 8.321, -16.692], [-3.522, 2.727, -16.667], [2.335, 3.848, -16.652], [-1.416, 10.206, -16.62], [-5.546, 7.216, -16.451], [-2.316, 7.112, -15.76], [4.169, 5.86, -15.749], [-0.075, 3.139, -15.598], [2.133, 10.384, -15.548], [-3.722, 9.234, -15.494], [2.47, 7.801, -15.242], [0.35, 0.647, -15.098], [-2.578, 4.404, -14.849], [-0.494, 5.795, -14.55], [-4.389, 5.836, -14.044], [5.772, 7.536, -14.021], [0.361, 10.55, -13.534], [1.825, 5.907, -13.489], [-1.629, 8.739, -13.563], [4.033, 4.654, -13.343], [1.641, 3.016, -13.347], [2.192, 7.459, -11.609], [-4.123, 6.167, -11.562], [0.117, 5.779, -11.458], [0.06, 11.816, -11.384], [6.263, 7.238, -11.457], [-1.92, 7.302, -11.366], [-6.266, 7.359, -11.322], [4.162, 5.953, -11.206], [-4.157, 4.63, -9.508], [0.003, 10.469, -9.319], [-0.016, 4.592, -9.29], [2.097, 8.909, -9.388], [-2.097, 3.018, -9.418], [4.144, 4.522, -9.234], [-2.063, 8.878, -9.306], [2.026, 2.995, -9.241], [-4.15, 5.883, -7.315], [-0.007, 11.851, -7.259], [-0.004, 5.947, -7.239], [4.168, 5.944, -7.232], [2.09, 7.305, -7.303], [6.232, 7.32, -7.318], [-2.091, 7.272, -7.249], [-6.224, 7.252, -7.239], [-4.154, 4.557, -5.193], [2.077, 8.88, -5.193], [0.0, 10.478, -5.193], [-2.077, 8.88, -5.193], [0.0, 4.557, -5.193], [-2.077, 2.96, -5.193], [4.154, 4.557, -5.193], [2.077, 2.96, -5.193], [-4.154, 5.92, -3.116], [2.077, 7.283, -3.116], [-8.308, 5.92, -3.116], [-2.077, 7.283, -3.116], [0.0, 5.92, -3.116], [6.231, 7.283, -3.116], [4.154, 5.92, -3.116], [-6.231, 7.283, -3.116], [-4.154, 4.557, -1.038], [2.077, 8.88, -1.038], [0.0, 10.478, -1.038], [-2.077, 8.88, -1.038], [0.0, 4.557, -1.038], [-2.077, 2.96, -1.038], [4.154, 4.557, -1.038], [2.077, 2.96, -1.038], [-4.154, 5.92, 1.038], [2.077, 7.283, 1.038], [-8.308, 5.92, 1.038], [-2.077, 7.283, 1.038], [0.0, 5.92, 1.038], [6.231, 7.283, 1.038], [4.154, 5.92, 1.038], [-6.231, 7.283, 1.038], [-4.154, 4.557, 3.116], [2.077, 8.88, 3.116], [0.0, 10.478, 3.116], [-2.077, 8.88, 3.116], [0.0, 4.557, 3.116], [-2.077, 2.96, 3.116], [4.154, 4.557, 3.116], [2.077, 2.96, 3.116], [-4.154, 5.92, 5.193], [2.077, 7.283, 5.193], [-8.308, 5.92, 5.193], [-2.077, 7.283, 5.193], [0.0, 5.92, 5.193], [6.231, 7.283, 5.193], [4.154, 5.92, 5.193], [-6.231, 7.283, 5.193], [0.063, 4.432, 7.144], [-4.17, 4.573, 7.226], [-0.014, 10.516, 7.3], [4.112, 4.545, 7.306], [2.046, 8.932, 7.227], [-2.092, 2.981, 7.237], [-2.084, 8.916, 7.28], [2.108, 2.796, 7.443], [0.006, 5.905, 9.047], [-4.282, 6.039, 9.216], [4.15, 6.028, 9.307], [2.028, 7.295, 9.265], [-2.067, 7.216, 9.279], [6.304, 7.267, 9.275], [0.106, 11.835, 9.436], [-6.261, 7.407, 9.744], [-4.307, 4.283, 11.025], [-1.941, 3.077, 11.211], [-0.152, 4.98, 11.383], [1.699, 8.569, 11.556], [-0.126, 10.599, 11.65], [4.157, 5.302, 11.731], [-1.419, 8.09, 11.687], [-4.048, 8.773, 11.919], [1.642, 4.409, 12.998], [-4.714, 5.78, 12.991], [5.788, 7.238, 13.128], [6.072, 4.707, 13.273], [-6.08, 7.855, 13.383], [4.141, 9.216, 13.424], [-0.031, 6.399, 13.481], [3.414, 6.319, 14.142], [1.377, 10.814, 14.236], [-0.739, 3.432, 14.29], [-2.946, 7.832, 14.251], [1.739, 8.262, 14.279], [-0.235, 0.94, 14.294], [-2.474, 5.323, 14.332], [3.749, 3.864, 14.713], [-0.991, 9.699, 15.284], [-5.277, 6.823, 15.592], [5.133, 8.297, 15.599], [0.899, 5.35, 15.62], [5.457, 5.749, 15.876], [1.279, 2.822, 15.896], [-4.992, 4.276, 15.92], [-0.871, 7.279, 15.94], [2.565, 7.381, 16.834], [-7.853, 5.867, 16.785], [-1.593, 4.405, 16.784], [-3.641, 8.851, 16.905], [0.844, 9.288, 17.153], [-1.178, 1.884, 17.171], [-3.271, 6.322, 17.17], [2.953, 4.87, 17.202], [6.402, 4.936, 18.154], [-4.002, 3.439, 18.19], [2.221, 1.962, 18.178], [0.122, 6.42, 18.206], [4.657, 6.841, 18.462], [-5.733, 5.37, 18.463], [0.5, 3.897, 18.483], [-1.567, 8.358, 18.494], [1.806, 8.381, 19.43], [-0.254, 0.991, 19.434], [-2.334, 5.421, 19.438], [3.898, 3.943, 19.468], [2.19, 5.867, 19.775], [0.112, 10.317, 19.783], [-1.962, 2.907, 19.782], [-4.024, 7.348, 19.784], [-0.673, 7.405, 20.773], [5.583, 5.927, 20.746], [-4.802, 4.45, 20.728], [1.416, 2.976, 20.757], [-2.375, 9.335, 21.094], [3.859, 7.852, 21.042], [-6.536, 6.372, 21.035], [-0.323, 4.895, 21.081], [3.129, 4.97, 22.072], [1.066, 9.42, 22.048], [-1.037, 2.012, 22.055], [-3.076, 6.45, 22.082], [1.398, 6.902, 22.354], [-0.627, 11.323, 22.389], [-2.724, 3.933, 22.424], [-4.778, 8.364, 22.386]]}}], "notes_on_the_results": {"notes": ["in cells 1 and 2 the two interfaces together are rich in the semiconductor's anions, as the search could choose among a face's endings and add atoms; a real contact with fewer to draw on could have another barrier", "at electron barriers under 0.17 eV the Fermi level is inside r²SCAN's own conduction band, whose electrons may hold the barrier up", "the search could add or remove atoms at the chemical potentials given, as if from a reservoir, and the interface energy includes what that gained; had the two crystals been their only source, with pure elements left over or the alloy's proportions shifted, the same cells would give 1.22 J/m², or less if those elements reacted in turn", "the calculated gap is 0.2 to 0.4 eV narrower than the measured one"]}, "run_times": ["structure search with the learned potential PET-MAD, 7 runs (87 to 197 atoms): 469 to 1,277 s each on 16 vCPUs (AMD EPYC).", "r²SCAN relaxation in our DFT code, 2 runs (87 to 135 atoms): 79 to 343 s each on 16 vCPUs (AMD EPYC).", "r²SCAN single point in our DFT code (87 atoms): 403 s on 16 vCPUs (Intel Xeon).", "r²SCAN relaxation in our DFT code, 2 runs (186 to 191 atoms): 301 to 544 s each on 60 vCPUs (AMD EPYC).", "r²SCAN single point in our DFT code, 2 runs (186 to 191 atoms): 267 to 338 s each on 60 vCPUs (AMD EPYC, Intel Xeon).", "r²SCAN single point in our DFT code (135 atoms): 171 s on 16 vCPUs (Intel Xeon)."]}